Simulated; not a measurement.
{"material": "amorphous Ge₂Y₂O₇ on 4H-SiC", "family": "amorphous insulators on GaN and silicon carbide", "design": {"channel": "4H-SiC", "host": "Y", "guest": "Ge", "share": 0.5, "nitrogen": 0}, "what": "one periodic stack of amorphous Ge₂Y₂O₇ and 4H-SiC(0001), with two interfaces", "formula": "Y18C120Ge18H24O75Si120", "method": "Quenched from the melt with the learned potential PET-MAD, and partly relaxed in r²SCAN with the channel's inner planes held. The barriers use this stack's line-up, HSE06 edges for the channel, and dielectric-dependent PBE0 edges for the vibrating glass. The channel is two mirrored halves, whose backs are capped with hydrogen and face each other across a gap.", "check_against_measurements": {"summary": "Barriers for holes were compared with 18 photoemission values from three groups, mostly of simple oxides on GaN. A change of insulator within one group's values was 0.63 eV off, against 1.03 eV for predicting no change, but among the metal oxides alone it was hardly better than predicting no change. Barriers for electrons failed the same check (1.6 eV off, no better than no change), and oxynitrides, the interface's own dipole and the other properties are unchecked.", "properties": {"barrier for holes": {"bar": "missed, with an error in a change of 0.63 eV, where 0.5 was allowed and predicting no change gives 1.03", "least_change_taken_as_resolved": "0.65 eV"}}, "failed": {"barrier for electrons": "an error in a change of 1.63 eV, against a bar of 0.50 and 1.60 for predicting no change"}}, "known_limit": "Against 12 measured cases on GaN and SiC, ten of this method's conduction edges were within about 0.8 eV, as often high as low. MgO's was about 3 eV too low, and that of an oxide of Al and Ti 1.5 eV too high. So a change in the barrier for electrons between insulators was no better than predicting none.", "caveats": ["By our own rule, a cell is partly crystallised if its cations' strongest Bragg peak is over half a perfect crystal's. Glassy ones have 0.15 to 0.4 of it, and some lie between.", "The hybrid's gaps of these glasses can miss those of real films by about 2 eV either way. Silica's is 9.9 eV against a measured 8.9 (Afanas'ev and Stesmans, 2000), and MgO's barriers on GaN are 2.3 eV for holes and 0.1 for electrons, against a measured 1.2 and 2.8 (Supardan and colleagues, 2019)."], "quench_ps": 13.8, "partly_crystallised": false, "strongest_bragg_peak_of_the_cations": 0.288, "barriers_ev": {"electrons": -0.179, "holes": 3.075}, "r2scan_gap_at_one_k_point_ev": 2.247, "largest_force_left_ev_angstrom": 0.092, "structure_from_learned_potential": {"lattice_angstrom": [[9.228, 5.328, 0.0], [-9.228, 5.328, 0.0], [0.0, 0.0, 45.255]], "sites_fractional": [["Si", 0.9987, 0.5035, 0.6043], ["Si", 0.1649, 0.8364, 0.6043], ["Si", 0.0035, 0.0029, 0.6062], ["Si", 0.1707, 0.3379, 0.6042], ["Si", 0.3392, 0.6711, 0.6068], ["Si", 0.3386, 0.172, 0.6071], ["Si", 0.5034, 0.5035, 0.6051], ["Si", 0.669, 0.8366, 0.6063], ["Si", 0.4996, 0.0026, 0.6072], ["Si", 0.6673, 0.3379, 0.6067], ["Si", 0.833, 0.6713, 0.6046], ["Si", 0.834, 0.169, 0.6052], ["C", 0.1688, 0.6695, 0.5927], ["C", 0.3337, 0.002, 0.5921], ["C", 0.1695, 0.1694, 0.5924], ["C", 0.3354, 0.5043, 0.5915], ["C", 0.502, 0.8378, 0.5922], ["C", 0.5025, 0.336, 0.5915], ["C", 0.6681, 0.6711, 0.5908], ["C", 0.8371, 0.0037, 0.5926], ["C", 0.6667, 0.1692, 0.5928], ["C", 0.8333, 0.5027, 0.5915], ["C", 0.001, 0.8375, 0.591], ["C", 0.0009, 0.3368, 0.5911], ["Si", 0.1674, 0.6672, 0.5502], ["Si", 0.3336, 0.0005, 0.5503], ["Si", 0.1673, 0.1669, 0.5503], ["Si", 0.334, 0.5011, 0.55], ["Si", 0.5002, 0.8341, 0.5505], ["Si", 0.5005, 0.3336, 0.5502], ["Si", 0.6667, 0.6674, 0.5499], ["Si", 0.834, 0.0004, 0.5503], ["Si", 0.6661, 0.1668, 0.5505], ["Si", 0.8326, 0.4999, 0.5499], ["Si", 0.0001, 0.8344, 0.5496], ["Si", 0.9999, 0.3338, 0.5496], ["C", 0.1667, 0.5, 0.5361], ["C", 0.3333, 0.8333, 0.5361], ["C", 0.1667, 1.0, 0.5361], ["C", 0.3333, 0.3333, 0.5361], ["C", 0.5, 0.6667, 0.5361], ["C", 0.5, 0.1667, 0.5361], ["C", 0.6667, 0.5, 0.5361], ["C", 0.8333, 0.8333, 0.5361], ["C", 0.6667, 1.0, 0.5361], ["C", 0.8333, 0.3333, 0.5361], ["C", 0.0, 0.6667, 0.5361], ["C", 0.0, 0.1667, 0.5361], ["Si", 0.1667, 0.5, 0.4943], ["Si", 0.3333, 0.8333, 0.4943], ["Si", 0.1667, 1.0, 0.4943], ["Si", 0.3333, 0.3333, 0.4943], ["Si", 0.5, 0.6667, 0.4943], ["Si", 0.5, 0.1667, 0.4943], ["Si", 0.6667, 0.5, 0.4943], ["Si", 0.8333, 0.8333, 0.4943], ["Si", 0.6667, 1.0, 0.4943], ["Si", 0.8333, 0.3333, 0.4943], ["Si", 0.0, 0.6667, 0.4943], ["Si", 0.0, 0.1667, 0.4943], ["C", 0.1667, 0.6667, 0.4803], ["C", 0.3333, 0.0, 0.4803], ["C", 0.1667, 0.1667, 0.4803], ["C", 0.3333, 0.5, 0.4803], ["C", 0.5, 0.8333, 0.4803], ["C", 0.5, 0.3333, 0.4803], ["C", 0.6667, 0.6667, 0.4803], ["C", 0.8333, 0.0, 0.4803], ["C", 0.6667, 0.1667, 0.4803], ["C", 0.8333, 0.5, 0.4803], ["C", 0.0, 0.8333, 0.4803], ["C", 0.0, 0.3333, 0.4803], ["Si", 0.1667, 0.6667, 0.4386], ["Si", 0.3333, 0.0, 0.4386], ["Si", 0.1667, 0.1667, 0.4386], ["Si", 0.3333, 0.5, 0.4386], ["Si", 0.5, 0.8333, 0.4386], ["Si", 0.5, 0.3333, 0.4386], ["Si", 0.6667, 0.6667, 0.4386], ["Si", 0.8333, 0.0, 0.4386], ["Si", 0.6667, 0.1667, 0.4386], ["Si", 0.8333, 0.5, 0.4386], ["Si", 0.0, 0.8333, 0.4386], ["Si", 0.0, 0.3333, 0.4386], ["C", 1.0, 0.5, 0.4249], ["C", 0.1667, 0.8333, 0.4249], ["C", 0.0, 0.0, 0.4249], ["C", 0.1667, 0.3333, 0.4249], ["C", 0.3333, 0.6667, 0.4249], ["C", 0.3333, 0.1667, 0.4249], ["C", 0.5, 0.5, 0.4249], ["C", 0.6667, 0.8333, 0.4249], ["C", 0.5, 1.0, 0.4249], ["C", 0.6667, 0.3333, 0.4249], ["C", 0.8333, 0.6667, 0.4249], ["C", 0.8333, 0.1667, 0.4249], ["Si", 1.0, 0.5, 0.383], ["Si", 0.1667, 0.8333, 0.383], ["Si", 0.0, 0.0, 0.383], ["Si", 0.1667, 0.3333, 0.383], ["Si", 0.3333, 0.6667, 0.383], ["Si", 0.3333, 0.1667, 0.383], ["Si", 0.5, 0.5, 0.383], ["Si", 0.6667, 0.8333, 0.383], ["Si", 0.5, 1.0, 0.383], ["Si", 0.6667, 0.3333, 0.383], ["Si", 0.8333, 0.6667, 0.383], ["Si", 0.8333, 0.1667, 0.383], ["C", 0.1667, 0.6667, 0.3691], ["C", 0.3333, 0.0, 0.3691], ["C", 0.1667, 0.1667, 0.3691], ["C", 0.3333, 0.5, 0.3691], ["C", 0.5, 0.8333, 0.3691], ["C", 0.5, 0.3333, 0.3691], ["C", 0.6667, 0.6667, 0.3691], ["C", 0.8333, 0.0, 0.3691], ["C", 0.6667, 0.1667, 0.3691], ["C", 0.8333, 0.5, 0.3691], ["C", 0.0, 0.8333, 0.3691], ["C", 0.0, 0.3333, 0.3691], ["H", 0.1667, 0.6667, 0.3454], ["H", 0.3333, 0.0, 0.3454], ["H", 0.1667, 0.1667, 0.3454], ["H", 0.3333, 0.5, 0.3454], ["H", 0.5, 0.8333, 0.3454], ["H", 0.5, 0.3333, 0.3454], ["H", 0.6667, 0.6667, 0.3454], ["H", 0.8333, 0.0, 0.3454], ["H", 0.6667, 0.1667, 0.3454], ["H", 0.8333, 0.5, 0.3454], ["H", 0.0, 0.8333, 0.3454], ["H", 0.0, 0.3333, 0.3454], ["Si", 0.001, 0.4984, 0.0007], ["Si", 0.1582, 0.8326, 0.9997], ["Si", 0.9966, 0.0016, 0.9981], ["Si", 0.1681, 0.3341, 0.9996], ["Si", 0.3346, 0.67, 0.0008], ["Si", 0.3361, 0.1687, 0.9981], ["Si", 0.4999, 0.5014, 0.0007], ["Si", 0.6659, 0.8336, 0.9991], ["Si", 0.4977, 0.9973, 0.9986], ["Si", 0.6722, 0.3309, 0.001], ["Si", 0.8342, 0.6649, 0.9996], ["Si", 0.833, 0.1667, 0.0015], ["C", 0.1655, 0.6677, 0.0133], ["C", 0.3301, 0.9989, 0.0128], ["C", 0.1681, 0.1677, 0.0125], ["C", 0.3335, 0.5009, 0.0142], ["C", 0.4997, 0.8335, 0.014], ["C", 0.5039, 0.335, 0.0128], ["C", 0.6672, 0.6659, 0.0131], ["C", 0.8317, 0.0003, 0.0142], ["C", 0.6648, 0.1637, 0.0144], ["C", 0.8353, 0.4996, 0.0144], ["C", 0.9951, 0.8336, 0.0139], ["C", 0.002, 0.3334, 0.0142], ["Si", 0.1665, 0.6672, 0.0555], ["Si", 0.3325, 0.9998, 0.0549], ["Si", 0.1668, 0.1665, 0.0548], ["Si", 0.3334, 0.5001, 0.0558], ["Si", 0.5002, 0.8338, 0.0554], ["Si", 0.5006, 0.3335, 0.0553], ["Si", 0.667, 0.6668, 0.0553], ["Si", 0.833, 0.9999, 0.0555], ["Si", 0.6659, 0.1656, 0.0558], ["Si", 0.8337, 0.5001, 0.0559], ["Si", 0.999, 0.8338, 0.0554], ["Si", 0.0006, 0.3332, 0.0558], ["C", 0.1667, 0.5, 0.0694], ["C", 0.3333, 0.8333, 0.0694], ["C", 0.1667, 1.0, 0.0694], ["C", 0.3333, 0.3333, 0.0694], ["C", 0.5, 0.6667, 0.0694], ["C", 0.5, 0.1667, 0.0694], ["C", 0.6667, 0.5, 0.0694], ["C", 0.8333, 0.8333, 0.0694], ["C", 0.6667, 1.0, 0.0694], ["C", 0.8333, 0.3333, 0.0694], ["C", 0.0, 0.6667, 0.0694], ["C", 0.0, 0.1667, 0.0694], ["Si", 0.1667, 0.5, 0.1113], ["Si", 0.3333, 0.8333, 0.1113], ["Si", 0.1667, 1.0, 0.1113], ["Si", 0.3333, 0.3333, 0.1113], ["Si", 0.5, 0.6667, 0.1113], ["Si", 0.5, 0.1667, 0.1113], ["Si", 0.6667, 0.5, 0.1113], ["Si", 0.8333, 0.8333, 0.1113], ["Si", 0.6667, 1.0, 0.1113], ["Si", 0.8333, 0.3333, 0.1113], ["Si", 0.0, 0.6667, 0.1113], ["Si", 0.0, 0.1667, 0.1113], ["C", 0.1667, 0.6667, 0.1252], ["C", 0.3333, 0.0, 0.1252], ["C", 0.1667, 0.1667, 0.1252], ["C", 0.3333, 0.5, 0.1252], ["C", 0.5, 0.8333, 0.1252], ["C", 0.5, 0.3333, 0.1252], ["C", 0.6667, 0.6667, 0.1252], ["C", 0.8333, 0.0, 0.1252], ["C", 0.6667, 0.1667, 0.1252], ["C", 0.8333, 0.5, 0.1252], ["C", 0.0, 0.8333, 0.1252], ["C", 0.0, 0.3333, 0.1252], ["Si", 0.1667, 0.6667, 0.1669], ["Si", 0.3333, 0.0, 0.1669], ["Si", 0.1667, 0.1667, 0.1669], ["Si", 0.3333, 0.5, 0.1669], ["Si", 0.5, 0.8333, 0.1669], ["Si", 0.5, 0.3333, 0.1669], ["Si", 0.6667, 0.6667, 0.1669], ["Si", 0.8333, 0.0, 0.1669], ["Si", 0.6667, 0.1667, 0.1669], ["Si", 0.8333, 0.5, 0.1669], ["Si", 0.0, 0.8333, 0.1669], ["Si", 0.0, 0.3333, 0.1669], ["C", 1.0, 0.5, 0.1807], ["C", 0.1667, 0.8333, 0.1807], ["C", 0.0, 0.0, 0.1807], ["C", 0.1667, 0.3333, 0.1807], ["C", 0.3333, 0.6667, 0.1807], ["C", 0.3333, 0.1667, 0.1807], ["C", 0.5, 0.5, 0.1807], ["C", 0.6667, 0.8333, 0.1807], ["C", 0.5, 1.0, 0.1807], ["C", 0.6667, 0.3333, 0.1807], ["C", 0.8333, 0.6667, 0.1807], ["C", 0.8333, 0.1667, 0.1807], ["Si", 1.0, 0.5, 0.2225], ["Si", 0.1667, 0.8333, 0.2225], ["Si", 0.0, 0.0, 0.2225], ["Si", 0.1667, 0.3333, 0.2225], ["Si", 0.3333, 0.6667, 0.2225], ["Si", 0.3333, 0.1667, 0.2225], ["Si", 0.5, 0.5, 0.2225], ["Si", 0.6667, 0.8333, 0.2225], ["Si", 0.5, 1.0, 0.2225], ["Si", 0.6667, 0.3333, 0.2225], ["Si", 0.8333, 0.6667, 0.2225], ["Si", 0.8333, 0.1667, 0.2225], ["C", 0.1667, 0.6667, 0.2365], ["C", 0.3333, 0.0, 0.2365], ["C", 0.1667, 0.1667, 0.2365], ["C", 0.3333, 0.5, 0.2365], ["C", 0.5, 0.8333, 0.2365], ["C", 0.5, 0.3333, 0.2365], ["C", 0.6667, 0.6667, 0.2365], ["C", 0.8333, 0.0, 0.2365], ["C", 0.6667, 0.1667, 0.2365], ["C", 0.8333, 0.5, 0.2365], ["C", 0.0, 0.8333, 0.2365], ["C", 0.0, 0.3333, 0.2365], ["H", 0.1667, 0.6667, 0.2601], ["H", 0.3333, 0.0, 0.2601], ["H", 0.1667, 0.1667, 0.2601], ["H", 0.3333, 0.5, 0.2601], ["H", 0.5, 0.8333, 0.2601], ["H", 0.5, 0.3333, 0.2601], ["H", 0.6667, 0.6667, 0.2601], ["H", 0.8333, 0.0, 0.2601], ["H", 0.6667, 0.1667, 0.2601], ["H", 0.8333, 0.5, 0.2601], ["H", 0.0, 0.8333, 0.2601], ["H", 0.0, 0.3333, 0.2601], ["O", 0.7943, 0.6401, 0.7437], ["O", 0.6175, 0.5517, 0.8964], ["Ge", 0.9684, 0.7673, 0.7316], ["Ge", 0.4725, 0.9621, 0.7452], ["O", 0.2087, 0.0294, 0.8963], ["Ge", 0.9259, 0.076, 0.8568], ["O", 0.1821, 0.3553, 0.9626], ["Y", 0.8427, 0.0495, 0.7412], ["O", 0.9241, 0.0907, 0.7853], ["O", 0.3556, 0.5308, 0.9098], ["O", 0.8536, 0.4154, 0.823], ["Y", 0.4316, 0.6648, 0.7951], ["O", 0.3396, 0.4512, 0.6963], ["O", 0.9905, 0.4907, 0.6421], ["O", 0.2439, 0.6678, 0.7042], ["O", 0.9959, 0.4898, 0.9639], ["O", 0.0112, 0.9991, 0.6435], ["O", 0.6429, 0.048, 0.7618], ["O", 0.8514, 0.4891, 0.918], ["Y", 0.5489, 0.9087, 0.8571], ["O", 0.9771, 0.9253, 0.7476], ["O", 0.0222, 0.9874, 0.8444], ["O", 0.503, 0.2036, 0.9088], ["O", 0.4075, 0.8265, 0.8173], ["O", 0.1989, 0.483, 0.7452], ["Ge", 0.0058, 0.3384, 0.654], ["O", 0.094, 0.584, 0.7807], ["Ge", 0.6669, 0.6987, 0.7458], ["Ge", 0.1717, 0.7312, 0.8803], ["Y", 0.0913, 0.3168, 0.782], ["O", 0.6228, 0.8413, 0.8993], ["O", 0.35, 0.8828, 0.8788], ["O", 0.8429, 0.6771, 0.64], ["Ge", 0.4751, 0.4327, 0.7162], ["O", 0.9125, 0.2816, 0.7468], ["O", 0.1429, 0.8101, 0.7449], ["O", 0.1173, 0.5538, 0.8678], ["Y", 0.504, 0.1833, 0.6749], ["Y", 0.4011, 0.1308, 0.8675], ["O", 0.523, 0.3191, 0.8046], ["O", 0.6752, 0.8221, 0.7197], ["O", 0.1329, 0.8268, 0.9637], ["Y", 0.6416, 0.2112, 0.8014], ["O", 0.9435, 0.0269, 0.8928], ["Ge", 0.1677, 0.3765, 0.713], ["Ge", 0.8522, 0.3412, 0.9435], ["O", 0.4741, 0.9865, 0.7072], ["O", 0.3498, 0.6815, 0.6432], ["Ge", 0.3319, 0.5122, 0.9485], ["Y", 0.8758, 0.3746, 0.8717], ["Ge", 0.3391, 0.2257, 0.8117], ["Y", 0.2479, 0.4398, 0.8587], ["Y", 0.2353, 0.8491, 0.7975], ["O", 0.0553, 0.7774, 0.8618], ["Y", 0.5887, 0.402, 0.9313], ["Y", 0.8155, 0.5308, 0.6739], ["Ge", 0.8383, 0.3838, 0.7345], ["O", 0.8379, 0.1825, 0.965], ["Y", 0.8873, 0.8901, 0.8034], ["O", 0.3496, 0.1732, 0.6424], ["Ge", 0.0339, 0.9138, 0.8836], ["O", 0.0207, 0.3549, 0.6919], ["O", 0.4841, 0.4997, 0.963], ["O", 0.6172, 0.1457, 0.8483], ["O", 0.318, 0.2792, 0.8478], ["O", 0.3848, 0.0382, 0.7659], ["O", 0.2328, 0.212, 0.7812], ["O", 0.6655, 0.8328, 0.9639], ["O", 0.8324, 0.6456, 0.9632], ["O", 0.2597, 0.4674, 0.8117], ["O", 0.9984, 0.2626, 0.8525], ["Ge", 0.1723, 0.6438, 0.7398], ["O", 0.4908, 0.0069, 0.6436], ["O", 0.3554, 0.1809, 0.9624], ["O", 0.9847, 0.0083, 0.963], ["O", 0.2223, 0.9925, 0.6907], ["O", 0.7646, 0.9618, 0.8379], ["O", 0.9601, 0.7227, 0.7996], ["O", 0.9531, 0.7739, 0.692], ["O", 0.8506, 0.244, 0.9115], ["O", 0.7793, 0.415, 0.7695], ["O", 0.6256, 0.5413, 0.6947], ["O", 0.1604, 0.3422, 0.6407], ["O", 0.1509, 0.8296, 0.6418], ["O", 0.6945, 0.3294, 0.9642], ["Ge", 0.0763, 0.9122, 0.6659], ["Y", 0.8151, 0.9946, 0.9347], ["O", 0.6697, 0.8386, 0.6418], ["O", 0.6704, 0.7662, 0.7819], ["O", 0.7239, 0.3271, 0.7043], ["O", 0.2999, 0.0463, 0.8213], ["O", 0.6719, 0.3449, 0.6432], ["Y", 0.3194, 0.8317, 0.6728], ["Ge", 0.5411, 0.657, 0.892], ["Ge", 0.9188, 0.5437, 0.7946], ["O", 0.1417, 0.7211, 0.9183], ["O", 0.4915, 0.9931, 0.9632], ["O", 0.3593, 0.7728, 0.7585], ["O", 0.5056, 0.5104, 0.6402], ["O", 0.9762, 0.5631, 0.7239], ["Ge", 0.9732, 0.6872, 0.9359], ["O", 0.9271, 0.7956, 0.9132], ["O", 0.4977, 0.534, 0.7492], ["O", 0.4263, 0.2541, 0.7174], ["Y", 0.2273, 0.0845, 0.739], ["Y", 0.3309, 0.9995, 0.9355], ["Y", 0.5356, 0.6699, 0.67], ["O", 0.334, 0.6616, 0.9641], ["O", 0.1066, 0.2034, 0.7275], ["O", 0.849, 0.1847, 0.642], ["O", 0.4652, 0.6507, 0.8561]]}, "structure_after_r2scan": {"lattice_angstrom": [[9.228, 5.328, 0.0], [-9.228, 5.328, 0.0], [0.0, 0.0, 45.255]], "sites_fractional": [["Si", 0.9981, 0.5011, 0.6045], ["Si", 0.1638, 0.8332, 0.6034], ["Si", 0.0012, 0.0006, 0.6058], ["Si", 0.1698, 0.3355, 0.6042], ["Si", 0.3376, 0.6684, 0.6067], ["Si", 0.3362, 0.1689, 0.607], ["Si", 0.5029, 0.5011, 0.6052], ["Si", 0.6677, 0.8341, 0.6066], ["Si", 0.4968, 0.9987, 0.6071], ["Si", 0.665, 0.3344, 0.6062], ["Si", 0.8359, 0.6718, 0.6049], ["Si", 0.8319, 0.1657, 0.605], ["C", 0.1677, 0.6664, 0.5924], ["C", 0.3324, 0.9999, 0.592], ["C", 0.1679, 0.1675, 0.5925], ["C", 0.335, 0.502, 0.5917], ["C", 0.501, 0.8352, 0.5923], ["C", 0.5008, 0.3337, 0.5915], ["C", 0.6691, 0.6692, 0.5914], ["C", 0.8347, 0.001, 0.5924], ["C", 0.6649, 0.1663, 0.5929], ["C", 0.8327, 0.5015, 0.592], ["C", 0.0004, 0.8362, 0.5906], ["C", 0.9998, 0.3344, 0.5913], ["Si", 0.1673, 0.6664, 0.55], ["Si", 0.3335, 0.0002, 0.5502], ["Si", 0.1671, 0.1665, 0.5503], ["Si", 0.3339, 0.5007, 0.55], ["Si", 0.5001, 0.8336, 0.5505], ["Si", 0.5001, 0.3332, 0.5501], ["Si", 0.6671, 0.6671, 0.5501], ["Si", 0.8334, 0.9998, 0.5502], ["Si", 0.6657, 0.1661, 0.5504], ["Si", 0.8326, 0.5, 0.55], ["Si", 0.9998, 0.8342, 0.5494], ["Si", 0.9998, 0.3335, 0.5496], ["C", 0.1667, 0.5, 0.5361], ["C", 0.3333, 0.8333, 0.5361], ["C", 0.1667, 1.0, 0.5361], ["C", 0.3333, 0.3333, 0.5361], ["C", 0.5, 0.6667, 0.5361], ["C", 0.5, 0.1667, 0.5361], ["C", 0.6667, 0.5, 0.5361], ["C", 0.8333, 0.8333, 0.5361], ["C", 0.6667, 1.0, 0.5361], ["C", 0.8333, 0.3333, 0.5361], ["C", 0.0, 0.6667, 0.5361], ["C", 0.0, 0.1667, 0.5361], ["Si", 0.1667, 0.5, 0.4943], ["Si", 0.3333, 0.8333, 0.4943], ["Si", 0.1667, 1.0, 0.4943], ["Si", 0.3333, 0.3333, 0.4943], ["Si", 0.5, 0.6667, 0.4943], ["Si", 0.5, 0.1667, 0.4943], ["Si", 0.6667, 0.5, 0.4943], ["Si", 0.8333, 0.8333, 0.4943], ["Si", 0.6667, 1.0, 0.4943], ["Si", 0.8333, 0.3333, 0.4943], ["Si", 0.0, 0.6667, 0.4943], ["Si", 0.0, 0.1667, 0.4943], ["C", 0.1667, 0.6667, 0.4803], ["C", 0.3333, 0.0, 0.4803], ["C", 0.1667, 0.1667, 0.4803], ["C", 0.3333, 0.5, 0.4803], ["C", 0.5, 0.8333, 0.4803], ["C", 0.5, 0.3333, 0.4803], ["C", 0.6667, 0.6667, 0.4803], ["C", 0.8333, 0.0, 0.4803], ["C", 0.6667, 0.1667, 0.4803], ["C", 0.8333, 0.5, 0.4803], ["C", 0.0, 0.8333, 0.4803], ["C", 0.0, 0.3333, 0.4803], ["Si", 0.1667, 0.6667, 0.4386], ["Si", 0.3333, 0.0, 0.4386], ["Si", 0.1667, 0.1667, 0.4386], ["Si", 0.3333, 0.5, 0.4386], ["Si", 0.5, 0.8333, 0.4386], ["Si", 0.5, 0.3333, 0.4386], ["Si", 0.6667, 0.6667, 0.4386], ["Si", 0.8333, 0.0, 0.4386], ["Si", 0.6667, 0.1667, 0.4386], ["Si", 0.8333, 0.5, 0.4386], ["Si", 0.0, 0.8333, 0.4386], ["Si", 0.0, 0.3333, 0.4386], ["C", 1.0, 0.5, 0.4249], ["C", 0.1667, 0.8333, 0.4249], ["C", 0.0, 0.0, 0.4249], ["C", 0.1667, 0.3333, 0.4249], ["C", 0.3333, 0.6667, 0.4249], ["C", 0.3333, 0.1667, 0.4249], ["C", 0.5, 0.5, 0.4249], ["C", 0.6667, 0.8333, 0.4249], ["C", 0.5, 1.0, 0.4249], ["C", 0.6667, 0.3333, 0.4249], ["C", 0.8333, 0.6667, 0.4249], ["C", 0.8333, 0.1667, 0.4249], ["Si", 1.0, 0.5, 0.383], ["Si", 0.1667, 0.8333, 0.383], ["Si", 0.0, 0.0, 0.383], ["Si", 0.1667, 0.3333, 0.383], ["Si", 0.3333, 0.6667, 0.383], ["Si", 0.3333, 0.1667, 0.383], ["Si", 0.5, 0.5, 0.383], ["Si", 0.6667, 0.8333, 0.383], ["Si", 0.5, 1.0, 0.383], ["Si", 0.6667, 0.3333, 0.383], ["Si", 0.8333, 0.6667, 0.383], ["Si", 0.8333, 0.1667, 0.383], ["C", 0.1667, 0.6667, 0.3691], ["C", 0.3333, 0.0, 0.3691], ["C", 0.1667, 0.1667, 0.3691], ["C", 0.3333, 0.5, 0.3691], ["C", 0.5, 0.8333, 0.3691], ["C", 0.5, 0.3333, 0.3691], ["C", 0.6667, 0.6667, 0.3691], ["C", 0.8333, 0.0, 0.3691], ["C", 0.6667, 0.1667, 0.3691], ["C", 0.8333, 0.5, 0.3691], ["C", 0.0, 0.8333, 0.3691], ["C", 0.0, 0.3333, 0.3691], ["H", 0.1667, 0.6667, 0.3454], ["H", 0.3333, 0.0, 0.3454], ["H", 0.1667, 0.1667, 0.3454], ["H", 0.3333, 0.5, 0.3454], ["H", 0.5, 0.8333, 0.3454], ["H", 0.5, 0.3333, 0.3454], ["H", 0.6667, 0.6667, 0.3454], ["H", 0.8333, 0.0, 0.3454], ["H", 0.6667, 0.1667, 0.3454], ["H", 0.8333, 0.5, 0.3454], ["H", 0.0, 0.8333, 0.3454], ["H", 0.0, 0.3333, 0.3454], ["Si", 0.0001, 0.4967, 0.001], ["Si", 0.1573, 0.8302, 0.9999], ["Si", 0.9957, 0.9993, 0.9981], ["Si", 0.1663, 0.3322, 0.9999], ["Si", 0.3338, 0.6687, 0.001], ["Si", 0.3354, 0.1663, 0.9978], ["Si", 0.4988, 0.5002, 0.0009], ["Si", 0.6651, 0.8319, 0.9993], ["Si", 0.4977, 0.9957, 0.9989], ["Si", 0.6719, 0.3298, 0.0012], ["Si", 0.8337, 0.6631, 0.9997], ["Si", 0.8322, 0.1651, 0.0017], ["C", 0.1651, 0.6661, 0.0134], ["C", 0.3297, 0.9974, 0.0127], ["C", 0.1676, 0.1659, 0.0122], ["C", 0.3324, 0.4995, 0.0143], ["C", 0.4994, 0.832, 0.0141], ["C", 0.5029, 0.3335, 0.0125], ["C", 0.6668, 0.6644, 0.0131], ["C", 0.8315, 0.9989, 0.0141], ["C", 0.6643, 0.1625, 0.0145], ["C", 0.8347, 0.4981, 0.0145], ["C", 0.9949, 0.8323, 0.0138], ["C", 0.001, 0.3317, 0.0143], ["Si", 0.1663, 0.6668, 0.0555], ["Si", 0.3322, 0.9994, 0.0548], ["Si", 0.1667, 0.166, 0.0547], ["Si", 0.3332, 0.4999, 0.0559], ["Si", 0.5001, 0.8335, 0.0555], ["Si", 0.5006, 0.3332, 0.0552], ["Si", 0.667, 0.6665, 0.0553], ["Si", 0.8329, 0.9996, 0.0555], ["Si", 0.6658, 0.1653, 0.0558], ["Si", 0.8336, 0.4998, 0.0559], ["Si", 0.9988, 0.8335, 0.0553], ["Si", 0.0004, 0.3329, 0.0559], ["C", 0.1667, 0.5, 0.0694], ["C", 0.3333, 0.8333, 0.0694], ["C", 0.1667, 1.0, 0.0694], ["C", 0.3333, 0.3333, 0.0694], ["C", 0.5, 0.6667, 0.0694], ["C", 0.5, 0.1667, 0.0694], ["C", 0.6667, 0.5, 0.0694], ["C", 0.8333, 0.8333, 0.0694], ["C", 0.6667, 1.0, 0.0694], ["C", 0.8333, 0.3333, 0.0694], ["C", 0.0, 0.6667, 0.0694], ["C", 0.0, 0.1667, 0.0694], ["Si", 0.1667, 0.5, 0.1113], ["Si", 0.3333, 0.8333, 0.1113], ["Si", 0.1667, 1.0, 0.1113], ["Si", 0.3333, 0.3333, 0.1113], ["Si", 0.5, 0.6667, 0.1113], ["Si", 0.5, 0.1667, 0.1113], ["Si", 0.6667, 0.5, 0.1113], ["Si", 0.8333, 0.8333, 0.1113], ["Si", 0.6667, 1.0, 0.1113], ["Si", 0.8333, 0.3333, 0.1113], ["Si", 0.0, 0.6667, 0.1113], ["Si", 0.0, 0.1667, 0.1113], ["C", 0.1667, 0.6667, 0.1252], ["C", 0.3333, 0.0, 0.1252], ["C", 0.1667, 0.1667, 0.1252], ["C", 0.3333, 0.5, 0.1252], ["C", 0.5, 0.8333, 0.1252], ["C", 0.5, 0.3333, 0.1252], ["C", 0.6667, 0.6667, 0.1252], ["C", 0.8333, 0.0, 0.1252], ["C", 0.6667, 0.1667, 0.1252], ["C", 0.8333, 0.5, 0.1252], ["C", 0.0, 0.8333, 0.1252], ["C", 0.0, 0.3333, 0.1252], ["Si", 0.1667, 0.6667, 0.1669], ["Si", 0.3333, 0.0, 0.1669], ["Si", 0.1667, 0.1667, 0.1669], ["Si", 0.3333, 0.5, 0.1669], ["Si", 0.5, 0.8333, 0.1669], ["Si", 0.5, 0.3333, 0.1669], ["Si", 0.6667, 0.6667, 0.1669], ["Si", 0.8333, 0.0, 0.1669], ["Si", 0.6667, 0.1667, 0.1669], ["Si", 0.8333, 0.5, 0.1669], ["Si", 0.0, 0.8333, 0.1669], ["Si", 0.0, 0.3333, 0.1669], ["C", 1.0, 0.5, 0.1807], ["C", 0.1667, 0.8333, 0.1807], ["C", 0.0, 0.0, 0.1807], ["C", 0.1667, 0.3333, 0.1807], ["C", 0.3333, 0.6667, 0.1807], ["C", 0.3333, 0.1667, 0.1807], ["C", 0.5, 0.5, 0.1807], ["C", 0.6667, 0.8333, 0.1807], ["C", 0.5, 1.0, 0.1807], ["C", 0.6667, 0.3333, 0.1807], ["C", 0.8333, 0.6667, 0.1807], ["C", 0.8333, 0.1667, 0.1807], ["Si", 1.0, 0.5, 0.2225], ["Si", 0.1667, 0.8333, 0.2225], ["Si", 0.0, 0.0, 0.2225], ["Si", 0.1667, 0.3333, 0.2225], ["Si", 0.3333, 0.6667, 0.2225], ["Si", 0.3333, 0.1667, 0.2225], ["Si", 0.5, 0.5, 0.2225], ["Si", 0.6667, 0.8333, 0.2225], ["Si", 0.5, 1.0, 0.2225], ["Si", 0.6667, 0.3333, 0.2225], ["Si", 0.8333, 0.6667, 0.2225], ["Si", 0.8333, 0.1667, 0.2225], ["C", 0.1667, 0.6667, 0.2365], ["C", 0.3333, 0.0, 0.2365], ["C", 0.1667, 0.1667, 0.2365], ["C", 0.3333, 0.5, 0.2365], ["C", 0.5, 0.8333, 0.2365], ["C", 0.5, 0.3333, 0.2365], ["C", 0.6667, 0.6667, 0.2365], ["C", 0.8333, 0.0, 0.2365], ["C", 0.6667, 0.1667, 0.2365], ["C", 0.8333, 0.5, 0.2365], ["C", 0.0, 0.8333, 0.2365], ["C", 0.0, 0.3333, 0.2365], ["H", 0.1667, 0.6667, 0.2601], ["H", 0.3333, 0.0, 0.2601], ["H", 0.1667, 0.1667, 0.2601], ["H", 0.3333, 0.5, 0.2601], ["H", 0.5, 0.8333, 0.2601], ["H", 0.5, 0.3333, 0.2601], ["H", 0.6667, 0.6667, 0.2601], ["H", 0.8333, 0.0, 0.2601], ["H", 0.6667, 0.1667, 0.2601], ["H", 0.8333, 0.5, 0.2601], ["H", 0.0, 0.8333, 0.2601], ["H", 0.0, 0.3333, 0.2601], ["O", 0.7754, 0.6244, 0.7458], ["O", 0.5984, 0.5201, 0.8977], ["Ge", 0.9428, 0.7525, 0.7311], ["Ge", 0.4463, 0.9459, 0.745], ["O", 0.2043, 0.0123, 0.8958], ["Ge", 0.9175, 0.0577, 0.8573], ["O", 0.178, 0.3519, 0.9629], ["Y", 0.8115, 0.0254, 0.741], ["O", 0.8963, 0.0662, 0.7846], ["O", 0.3474, 0.5197, 0.9105], ["O", 0.838, 0.3976, 0.8239], ["Y", 0.3965, 0.6351, 0.7908], ["O", 0.3267, 0.443, 0.6959], ["O", 0.9876, 0.4854, 0.6424], ["O", 0.2184, 0.6519, 0.7033], ["O", 0.9933, 0.4865, 0.964], ["O", 0.0028, 0.9907, 0.6428], ["O", 0.616, 0.0262, 0.7617], ["O", 0.8555, 0.4809, 0.9179], ["Y", 0.5336, 0.877, 0.8557], ["O", 0.9534, 0.9126, 0.7452], ["O", 0.0069, 0.9625, 0.8441], ["O", 0.4966, 0.1801, 0.9088], ["O", 0.3792, 0.7901, 0.8171], ["O", 0.1817, 0.4742, 0.7457], ["Ge", 0.0029, 0.3325, 0.6537], ["O", 0.0732, 0.57, 0.7807], ["Ge", 0.6418, 0.674, 0.746], ["Ge", 0.1708, 0.7147, 0.8812], ["Y", 0.0764, 0.2857, 0.78], ["O", 0.6172, 0.8198, 0.8985], ["O", 0.3491, 0.8641, 0.8803], ["O", 0.8603, 0.6867, 0.641], ["Ge", 0.4567, 0.4119, 0.7146], ["O", 0.8903, 0.2585, 0.7465], ["O", 0.1134, 0.7893, 0.745], ["O", 0.1155, 0.5365, 0.8693], ["Y", 0.4978, 0.1726, 0.6735], ["Y", 0.398, 0.1112, 0.8672], ["O", 0.5051, 0.289, 0.8051], ["O", 0.6468, 0.7958, 0.7198], ["O", 0.1323, 0.8217, 0.9638], ["Y", 0.6311, 0.1899, 0.8018], ["O", 0.9406, 0.0114, 0.8931], ["Ge", 0.1573, 0.3708, 0.7133], ["Ge", 0.8494, 0.3352, 0.9437], ["O", 0.4524, 0.9732, 0.7069], ["O", 0.3458, 0.6765, 0.6433], ["Ge", 0.3273, 0.509, 0.949], ["Y", 0.8791, 0.369, 0.8728], ["Ge", 0.3206, 0.1946, 0.8118], ["Y", 0.241, 0.4185, 0.8576], ["Y", 0.2117, 0.8254, 0.7985], ["O", 0.0593, 0.762, 0.8612], ["Y", 0.5576, 0.3679, 0.9335], ["Y", 0.8027, 0.5126, 0.6741], ["Ge", 0.819, 0.3642, 0.7348], ["O", 0.8371, 0.1791, 0.9652], ["Y", 0.8603, 0.8668, 0.8038], ["O", 0.3474, 0.1697, 0.6423], ["Ge", 0.0304, 0.8961, 0.8829], ["O", 0.0073, 0.3366, 0.6919], ["O", 0.4792, 0.4956, 0.9633], ["O", 0.5959, 0.111, 0.8466], ["O", 0.3028, 0.2537, 0.8475], ["O", 0.3556, 0.0175, 0.7651], ["O", 0.2063, 0.1724, 0.7823], ["O", 0.6642, 0.8304, 0.964], ["O", 0.8333, 0.6431, 0.9633], ["O", 0.2399, 0.4388, 0.8104], ["O", 0.9883, 0.2435, 0.8531], ["Ge", 0.1476, 0.6298, 0.7391], ["O", 0.4833, 0.9972, 0.6435], ["O", 0.3567, 0.1754, 0.9617], ["O", 0.9826, 0.0034, 0.9628], ["O", 0.1778, 0.9535, 0.6896], ["O", 0.7553, 0.9445, 0.8386], ["O", 0.9354, 0.7019, 0.801], ["O", 0.916, 0.7456, 0.6922], ["O", 0.8446, 0.234, 0.9117], ["O", 0.7622, 0.3948, 0.77], ["O", 0.612, 0.5229, 0.6948], ["O", 0.159, 0.3399, 0.6408], ["O", 0.1441, 0.8191, 0.6403], ["O", 0.6927, 0.3262, 0.9642], ["Ge", 0.0339, 0.8692, 0.663], ["Y", 0.8125, 0.9887, 0.935], ["O", 0.6671, 0.8313, 0.6422], ["O", 0.6414, 0.7432, 0.7816], ["O", 0.706, 0.31, 0.7043], ["O", 0.2855, 0.0191, 0.8226], ["O", 0.6676, 0.3384, 0.6428], ["Y", 0.3016, 0.8203, 0.6724], ["Ge", 0.5322, 0.6343, 0.8925], ["Ge", 0.8985, 0.5248, 0.7952], ["O", 0.1405, 0.7097, 0.9192], ["O", 0.4918, 0.9903, 0.9635], ["O", 0.3343, 0.7577, 0.7573], ["O", 0.5086, 0.5074, 0.6405], ["O", 0.9536, 0.541, 0.7234], ["Ge", 0.9693, 0.6727, 0.9362], ["O", 0.9236, 0.7767, 0.9118], ["O", 0.4758, 0.5059, 0.7486], ["O", 0.4034, 0.2322, 0.7149], ["Y", 0.2046, 0.0613, 0.7366], ["Y", 0.3261, 0.98, 0.9354], ["Y", 0.5279, 0.6639, 0.67], ["O", 0.3327, 0.6603, 0.9642], ["O", 0.1045, 0.204, 0.7303], ["O", 0.8459, 0.1792, 0.6418], ["O", 0.4565, 0.6242, 0.8564]]}, "definitions": "The barrier for holes is the channel's valence edge less the insulator's, and that for electrons is the insulator's conduction edge less the channel's. By our own rule, the glass's valence edge passes over one filled level for every 20 anions, which in oxides usually puts it 0.2 to 0.7 eV under the highest, and with nitrogen can put it further. Its conduction edge passes over up to as many empty levels that are spread over fewer than ten atoms.", "run_times": ["r²SCAN and HSE06 on the channel's crystal (8 atoms): 8 s on 16 vCPUs (Intel Xeon).", "melt, quench and vibrations of the glass with PET-MAD, 6 runs (110 atoms): 1,279 to 2,156 s each on 4 vCPUs (AMD EPYC, Intel Xeon).", "r²SCAN relaxation of the glass in the DFT code, 6 runs (110 atoms): 194 to 451 s each on 16 vCPUs (AMD EPYC, Intel Xeon).", "levels of the glass in the DFT code, once with HSE06 and twice with dielectric-dependent PBE0, 6 runs (110 atoms): 304 to 824 s each on 16 vCPUs (AMD EPYC, Intel Xeon).", "melt and quench of the insulator on the channel with PET-MAD, 10 runs (279 atoms): 930 to 4,121 s each on 16 vCPUs (AMD EPYC).", "r²SCAN relaxation of the stack in the DFT code, 10 runs (375 atoms): 166 to 498 s each on 16 vCPUs (AMD EPYC, Intel Xeon)."]}